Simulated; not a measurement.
{"material": "amorphous SiO₂/largely crystalline HfO₂ with an oxide layer of 75% B and 25% Ag", "family": "dipole layers between amorphous silica and largely crystalline hafnia", "design": {"dopant": "Ag", "codopant": "B", "share": 75}, "added_cations_1e14_per_cm2": {"Ag": 1.81, "B": 5.44}, "method": "Learned potentials made this structure. NEP89 quenched the two films, and PET-MAD relaxed them, and then, with every mass set to 25 u, melted the middle of the stack at 5000 K, held it at 3200 K for 4.5 ps, cooled it to 1400 K in 9 ps and then to 100 K, and relaxed it. r²SCAN at 500 eV (PAW, Γ point, dipole correction) then relaxed it for up to 12 steps, towards 0.12 eV/Å. Atoms tagged 0 stayed where the potentials put them, and those tagged 2 moved as one body. The undoped stacks' and crystalline oxides' values were calculated beforehand in the DFT code, with the same PAW files. A threshold shift is the vacuum step of a blank, which is the same stack with a layer of HfO₂, less this stack's.", "check_against_measurements": "This method missed its check: for six elements, differences between mean shifts were 0.32 V off, where 0.25 was allowed and predicting no change gives 0.44. That supports a large change's direction, and not its size. The other quantities are unchecked. No measured shift was compared for Ag. No measured shift was compared for B.", "limits": "There is no silicon channel, gate metal or fixed charge, and the layer was put at the interface by hand. The potentials have no explicit long-range electrostatics. PET-MAD's energies favour large dipoles more than r²SCAN's do, so it probably exaggerates differences between layers. The slab's free faces can set its gap. The melt's height is fixed by an assumed volume for each oxide, which the added thickness mostly repeats.", "note": "This is one small glass. Its step scatters from glass to glass by 0.6 to 1.2 V, depending on the layer, so only the mean of many is a prediction. A state's shares are as the DFT code divides it among the atoms, and another division would give other shares.", "zero_of_the_shifts": "The blank only adds HfO₂ to HfO₂, which should shift nothing, yet its vacuum step lies 0.26 ± 0.05 V from that of the stack with no layer, for an unknown cause. So the zero of these shifts is unsure by about that much, and those from the blank were mostly more negative than the measured ones.", "threshold_shift_of_all_cells_V": {"mean": -0.613, "standard_error": 0.095, "cells": 127, "mean_from_the_stack_with_no_layer": -0.352}, "r2SCAN": {"vacuum_step_hafnia_less_silica_eV": 0.715, "slab_gap_eV": 3.265, "highest_filled_state_shares": {"O": 0.95, "Si": 0.0, "Hf": 0.05, "B": 0.0, "Ag": 0.0}, "lowest_empty_state_shares": {"O": 0.6, "Si": 0.14, "Hf": 0.02, "B": 0.01, "Ag": 0.23}, "threshold_shift_V": -2.417, "largest_force_left_eV_per_angstrom": 0.092, "dopants": {"Ag": {"effective_coordination_number": 2.97, "oxygen_bond_angstrom": 2.282, "share_of_its_oxygens_on_Si": 0.86, "share_of_its_oxygens_on_Hf": 0.43}, "B": {"effective_coordination_number": 2.95, "oxygen_bond_angstrom": 1.371, "share_of_its_oxygens_on_Si": 0.22, "share_of_its_oxygens_on_Hf": 0.78}}, "Si_O_Si_bridges": 43, "oxygens_on_one_Si": 10, "O_O_bonds": 0}, "structure_from_the_learned_potentials": {"cell_angstrom": [10.5, 10.5, 29.0], "elements": "O O O O O Si Si Si Si O Si Si O O O O O O O O Si Si O O Si Si O O O O Si O O Si Si O O Si O O Si Si Si Si O Si O O O O O O Si Si O O O Si O O O O O Si O O O O O Si O O Hf O Hf Hf Hf Hf O O O O O O O O O O O Hf O O O O O O O O O O O O O O Hf Hf Hf O O O O O Hf Hf Hf O O O O O Hf Hf Hf Hf Hf Hf O Hf O Hf Hf O O O O O Hf Hf O O Hf O O O O O O O B O O Ag B O B B O O Ag B B O", "tags": "011010011110010011100101011000111100001111111011100001110000000000111001221111211121211221222121121212211212212121211212122122221122111121222112111111111111111111", "positions_angstrom": [[1.5, 6.109, 8.824], [2.285, 1.378, 12.721], [10.5, 10.043, 12.066], [9.453, 1.032, 5.497], [10.264, 7.597, 12.694], [4.208, 8.184, 6.502], [9.647, 2.476, 6.292], [8.771, 5.849, 11.45], [0.607, 8.578, 11.726], [3.917, 9.401, 10.849], [8.016, 3.876, 9.637], [3.072, 6.487, 8.691], [7.533, 4.379, 8.193], [9.763, 4.722, 12.182], [8.498, 3.562, 5.878], [2.8, 2.696, 7.816], [2.358, 1.588, 10.155], [1.567, 3.763, 11.308], [4.446, 7.181, 12.475], [9.347, 2.106, 7.855], [7.524, 4.675, 6.607], [10.471, 3.602, 11.192], [7.769, 8.031, 7.936], [3.983, 3.069, 11.868], [6.704, 9.218, 7.966], [0.204, 7.046, 9.186], [9.647, 3.816, 9.803], [3.265, 4.152, 5.732], [8.193, 6.123, 6.222], [9.105, 8.671, 5.696], [2.537, 2.442, 11.527], [6.372, 2.889, 12.673], [9.243, 0.384, 9.957], [6.86, 1.778, 11.606], [9.963, 10.041, 6.008], [0.976, 9.902, 5.489], [5.645, 8.907, 6.781], [2.952, 1.328, 8.681], [5.729, 0.708, 11.221], [4.546, 2.152, 14.394], [4.867, 3.264, 13.279], [3.535, 7.939, 11.42], [9.522, 0.689, 11.506], [5.355, 5.312, 17.197], [9.564, 6.424, 10.167], [2.338, 2.895, 6.26], [8.096, 0.915, 12.229], [3.537, 6.818, 10.203], [7.542, 5.033, 10.729], [3.351, 7.867, 7.855], [0.69, 3.065, 6.127], [9.98, 10.101, 7.631], [4.397, 5.188, 6.37], [5.032, 10.28, 10.108], [5.991, 9.182, 9.415], [4.686, 4.788, 13.749], [5.934, 4.643, 6.167], [2.359, 10.478, 6.104], [3.961, 5.355, 7.938], [3.424, 9.337, 5.682], [2.252, 0.192, 7.736], [2.692, 1.472, 5.509], [4.458, 0.77, 8.944], [8.807, 7.499, 6.829], [10.143, 7.243, 7.692], [4.354, 6.725, 5.755], [0.598, 8.341, 10.096], [7.338, 2.522, 10.204], [10.257, 2.096, 11.625], [9.003, 0.622, 8.412], [7.481, 0.161, 7.982], [2.119, 8.257, 12.15], [4.06, 5.001, 23.082], [5.21, 3.25, 23.507], [1.305, 8.385, 18.977], [4.316, 6.758, 14.514], [7.621, 0.205, 16.099], [3.787, 1.129, 15.897], [10.46, 3.26, 23.511], [3.994, 1.02, 18.007], [1.816, 6.633, 19.784], [4.027, 2.986, 19.534], [2.768, 3.258, 23.458], [2.221, 4.566, 17.66], [5.53, 5.001, 21.693], [0.875, 1.678, 17.991], [8.774, 3.08, 18.334], [5.529, 8.503, 21.691], [10.456, 10.259, 23.506], [7.811, 8.511, 19.306], [8.014, 10.257, 23.456], [8.056, 8.507, 21.499], [5.531, 1.504, 21.688], [4.333, 4.137, 16.597], [2.765, 10.255, 23.454], [6.878, 1.716, 17.605], [9.67, 10.193, 16.074], [2.809, 1.51, 21.498], [0.038, 3.609, 16.284], [2.807, 8.508, 21.494], [9.786, 5.286, 19.068], [5.207, 10.254, 23.503], [5.205, 6.752, 23.506], [6.762, 4.642, 17.53], [9.301, 8.079, 16.686], [1.395, 10.26, 21.98], [0.192, 1.551, 16.081], [8.058, 5.006, 21.501], [10.456, 6.756, 23.507], [2.601, 8.588, 17.411], [8.013, 6.76, 23.457], [4.883, 8.656, 14.5], [6.649, 3.254, 21.981], [5.728, 1.668, 19.3], [1.398, 3.26, 21.983], [6.598, 10.296, 19.806], [6.922, 6.795, 19.916], [8.06, 1.509, 21.5], [7.616, 9.312, 17.425], [8.017, 3.257, 23.458], [3.169, 4.903, 19.492], [4.058, 8.503, 23.079], [9.308, 8.506, 23.084], [7.835, 5.086, 19.173], [6.644, 6.753, 21.982], [9.311, 5.006, 23.085], [2.764, 6.758, 23.45], [4.063, 1.503, 23.082], [8.227, 6.941, 17.843], [0.229, 3.834, 18.231], [6.646, 10.255, 21.981], [0.279, 8.508, 21.694], [6.679, 3.293, 19.894], [1.506, 3.357, 19.85], [1.717, 10.215, 19.809], [8.146, 6.719, 12.657], [9.312, 1.509, 23.086], [2.44, 1.536, 19.288], [0.281, 1.512, 21.695], [2.809, 5.003, 21.496], [1.394, 6.757, 21.978], [9.812, 8.723, 18.86], [4.613, 5.816, 18.564], [0.279, 5.008, 21.692], [2.091, 0.486, 14.978], [5.476, 6.428, 16.052], [9.098, 7.385, 14.788], [8.603, 2.035, 16.172], [1.598, 1.236, 13.883], [0.432, 1.865, 14.115], [2.598, 7.075, 15.467], [5.4, 5.436, 11.36], [8.065, 2.425, 17.41], [2.544, 2.71, 16.211], [3.019, 3.838, 16.78], [9.143, 7.314, 13.463], [7.146, 9.571, 14.515], [0.704, 7.428, 16.956], [10.104, 4.494, 14.422], [5.823, 9.51, 14.857], [2.03, 7.701, 16.53], [5.509, 0.02, 15.813]]}, "structure_after_r2SCAN": {"cell_angstrom": [10.5, 10.5, 29.0], "elements": "O O O O O Si Si Si Si O Si Si O O O O O O O O Si Si O O Si Si O O O O Si O O Si Si O O Si O O Si Si Si Si O Si O O O O O O Si Si O O O Si O O O O O Si O O O O O Si O O Hf O Hf Hf Hf Hf O O O O O O O O O O O Hf O O O O O O O O O O O O O O Hf Hf Hf O O O O O Hf Hf Hf O O O O O Hf Hf Hf Hf Hf Hf O Hf O Hf Hf O O O O O Hf Hf O O Hf O O O O O O O B O O Ag B O B B O O Ag B B O", "tags": "011010011110010011100101011000111100001111111011100001110000000000111001221111211121211221222121121212211212212121211212122122221122111121222112111111111111111111", "positions_angstrom": [[1.5, 6.109, 8.824], [2.363, 1.363, 12.67], [10.544, 10.049, 12.046], [9.453, 1.032, 5.497], [10.261, 7.589, 12.625], [4.208, 8.184, 6.502], [9.647, 2.476, 6.292], [8.789, 5.844, 11.448], [0.633, 8.579, 11.709], [3.896, 9.42, 10.821], [8.051, 3.87, 9.629], [3.072, 6.487, 8.691], [7.533, 4.379, 8.193], [9.788, 4.722, 12.163], [8.498, 3.562, 5.878], [2.8, 2.696, 7.816], [2.356, 1.608, 10.139], [1.595, 3.772, 11.3], [4.532, 7.254, 12.437], [9.347, 2.106, 7.855], [7.524, 4.675, 6.607], [10.501, 3.606, 11.18], [7.769, 8.031, 7.936], [4.025, 3.109, 11.816], [6.704, 9.218, 7.966], [0.205, 7.048, 9.189], [9.685, 3.823, 9.779], [3.265, 4.152, 5.732], [8.193, 6.123, 6.222], [9.105, 8.671, 5.696], [2.583, 2.46, 11.51], [6.434, 2.916, 12.598], [9.261, 0.365, 9.948], [6.902, 1.772, 11.571], [9.963, 10.041, 6.008], [0.976, 9.902, 5.489], [5.645, 8.907, 6.781], [2.952, 1.328, 8.681], [5.766, 0.701, 11.198], [4.618, 2.18, 14.309], [4.936, 3.302, 13.217], [3.557, 7.952, 11.408], [9.555, 0.687, 11.496], [5.541, 5.345, 17.122], [9.559, 6.43, 10.153], [2.338, 2.895, 6.26], [8.126, 0.906, 12.21], [3.547, 6.825, 10.194], [7.573, 5.018, 10.718], [3.351, 7.867, 7.855], [0.69, 3.065, 6.127], [9.98, 10.101, 7.631], [4.397, 5.188, 6.37], [5.036, 10.281, 10.105], [5.987, 9.172, 9.409], [4.8, 4.836, 13.66], [5.934, 4.643, 6.167], [2.359, 10.478, 6.104], [3.961, 5.355, 7.938], [3.424, 9.337, 5.682], [2.252, 0.192, 7.736], [2.692, 1.472, 5.509], [4.458, 0.77, 8.944], [8.807, 7.499, 6.829], [10.143, 7.243, 7.692], [4.354, 6.725, 5.755], [0.614, 8.348, 10.075], [7.384, 2.496, 10.156], [10.277, 2.099, 11.593], [9.003, 0.622, 8.412], [7.481, 0.161, 7.982], [2.135, 8.23, 12.135], [4.283, 5.024, 23.023], [5.433, 3.273, 23.447], [1.476, 8.412, 18.943], [4.462, 6.807, 14.487], [7.749, 0.229, 16.066], [3.896, 1.165, 15.852], [10.683, 3.282, 23.451], [4.139, 1.054, 17.937], [2.015, 6.653, 19.71], [4.213, 3.024, 19.467], [2.991, 3.28, 23.398], [2.394, 4.608, 17.601], [5.753, 5.024, 21.634], [1.069, 1.7, 17.904], [8.961, 3.09, 18.265], [5.752, 8.526, 21.631], [10.679, 10.281, 23.446], [7.972, 8.546, 19.263], [8.238, 10.28, 23.397], [8.28, 8.529, 21.44], [5.754, 1.527, 21.628], [4.503, 4.198, 16.51], [2.988, 10.277, 23.394], [7.042, 1.736, 17.567], [9.789, 10.22, 16.022], [3.032, 1.532, 21.439], [0.188, 3.646, 16.236], [3.03, 8.531, 21.434], [9.969, 5.305, 19.023], [5.43, 10.276, 23.444], [5.428, 6.774, 23.446], [6.944, 4.662, 17.45], [9.455, 8.112, 16.658], [1.618, 10.282, 21.921], [0.298, 1.593, 16.038], [8.281, 5.028, 21.442], [10.679, 6.778, 23.447], [2.765, 8.584, 17.368], [8.236, 6.782, 23.397], [4.965, 8.722, 14.472], [6.872, 3.276, 21.922], [5.906, 1.707, 19.273], [1.622, 3.282, 21.923], [6.787, 10.32, 19.752], [7.111, 6.816, 19.858], [8.283, 1.532, 21.44], [7.753, 9.318, 17.368], [8.24, 3.28, 23.398], [3.361, 4.944, 19.43], [4.281, 8.525, 23.02], [9.531, 8.529, 23.025], [8.017, 5.122, 19.109], [6.868, 6.776, 21.922], [9.534, 5.028, 23.026], [2.987, 6.781, 23.39], [4.286, 1.526, 23.022], [8.403, 6.952, 17.792], [0.412, 3.864, 18.191], [6.869, 10.277, 21.921], [0.502, 8.531, 21.635], [6.88, 3.312, 19.824], [1.698, 3.383, 19.785], [1.903, 10.238, 19.741], [8.154, 6.703, 12.657], [9.535, 1.531, 23.026], [2.616, 1.561, 19.232], [0.504, 1.535, 21.635], [3.032, 5.026, 21.437], [1.616, 6.78, 21.918], [9.977, 8.76, 18.792], [4.806, 5.849, 18.49], [0.502, 5.03, 21.633], [2.206, 0.508, 14.944], [5.664, 6.468, 15.973], [9.19, 7.362, 14.76], [8.729, 2.072, 16.097], [1.696, 1.235, 13.85], [0.531, 1.868, 14.067], [2.75, 7.051, 15.44], [5.452, 5.494, 11.339], [8.222, 2.45, 17.354], [2.709, 2.783, 16.112], [3.185, 3.9, 16.704], [9.174, 7.3, 13.442], [7.257, 9.584, 14.471], [0.85, 7.45, 16.89], [10.127, 4.598, 14.446], [5.933, 9.564, 14.803], [2.182, 7.695, 16.498], [5.644, 0.105, 15.731]]}, "run_times": ["melt and quench of 2 cells with the learned potential PET-MAD, 64 runs (162 atoms): 2,825 to 5,617 s each on 4 vCPUs (AMD EPYC, Intel Xeon).", "r²SCAN relaxation, 127 runs (162 atoms): 125 to 1,172 s each on 16 vCPUs (AMD EPYC, Intel Xeon).", "HSE06 single point, 4 runs (162 atoms): 470 to 717 s each on 16 vCPUs (AMD EPYC, Intel Xeon)."]}